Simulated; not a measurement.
{"molecule": "MnCl(CO)", "what": "How carbonylchloromanganese ionises, takes up an electron and breaks into ions, in the gas", "formula": "CClMnO", "ligands": {"CO": "carbonyl"}, "about": "Each species is calculated as one molecule in vacuum, in its lowest form found. Molecules are chosen to fill series, and some have never been made.", "series": ["The ions of MCl(CO), in the gas", "The ions of Mn(CO)X, in the gas", "The ions of MnCl(CO)ₙ, in the gas", "Ions by the loss of Cl from MCl(CO), in the gas", "Ions by the loss of X from Mn(CO)X, in the gas", "Ions by the loss of Cl from MnCl(CO)ₙ, in the gas", "Ions by the loss of CO from MCl(CO), in the gas", "Ions by the loss of CO from Mn(CO)X, in the gas", "Ions by the loss of CO from MnCl(CO)ₙ, in the gas"], "method": {"program": "PySCF 2.15.1, with density fitting. Our own code converges most of its orbitals, by direct minimisation, moves the atoms, and does some of its sums in a faster order.", "structures": "Relaxed in ωB97X-D3(BJ) and def2-TZVP (def2-SVP on C and H past 12 atoms), with core potentials beyond Kr, and with diffuse s and p functions for an anion. Differences of its forces gave the harmonic vibrations. Hirshfeld's charges and spins rest on spherical, spin-restricted Hartree–Fock atoms in their ground configurations, with fractional fillings.", "search": "A neutral's shapes, conformers and spins were searched with the learned potential OrbMol-v2, and then with DFT. Each ion was relaxed in its likely spins, first in def2-SVP, from the neutral's structure, from forms that the potential proposed and, with up to 8 atoms, from stretched and bent ones. It's the lowest form that any start reached, even if its bonds changed. Other isomers weren't searched for, and may lie lower. For Mn(CO)⁺ and Mn(CO)⁻, a low form with other bonds that the search had passed over was then tried in ωB97M-V. Whatever its spin, such a further form is given only if, with the shared terms, it's over 0.05 eV below the first in ωB97M-V, and below it in another functional too.", "energies": "Differences of single points on those structures, with all electrons and scalar relativity (X2C), in x2c-TZVPPall with diffuse s, p and d functions (on H, x2c-TZVPall with a diffuse s). Each electronic state is the lowest found in ωB97X-D3(BJ), and the other methods start from it. Open shells are unrestricted, and so is a singlet where that was found to lower it. The main method is ωB97M-V, whose VV10 term is added after convergence, and B2GP-PLYP is a double hybrid. Each species has the spin that is lowest in ωB97M-V, unless all three other functionals put another lower. PBE0, and r²SCAN more so, tend to spread a hole or an extra electron too widely, which makes such ions too stable. An anion counts only if it holds its electron, in ωB97M-V and at its own structure, since the energy of one that doesn't depends on the basis.", "CCSD(T)": "On BHandHLYP's determinant of the same state, in x2c-QZVPPall with diffuse s to f functions (on H, x2c-TZVPPall with diffuse s and p). The empty orbitals are cut to the natural ones with fillings over about 10⁻⁴, and MP2 adds the rest. The valence is correlated, with the outer core of groups 1 to 12 and the filled d shell of groups 13 and 14. It isn't extrapolated to a complete basis.", "shared_terms": "Every method's value includes the same spin–orbit shift, from two-component X2C with Boettger's screening, in a split-valence basis, with 30% exact and 70% non-collinear Slater exchange, whose spin part is scaled where a transition metal's spin would otherwise change. In tests that scaling itself lowered a state by up to 0.14 eV (2% of an ionisation energy), and which states had it isn't recorded. The shift can also miss much of a degenerate level's lowering, which matters most in small radicals of heavy metals. Adiabatic values and thresholds are for 0 K, with the same unscaled zero-point energies. Vertical ones have none. An affinity is positive where the anion lies below the neutral.", "neutrals_whose_search_was_refined_in_PBE0-D3(BJ)_in_dft": ["MnCl", "CO"]}, "checks_against_measurements": ["On 24 measured vertical ionisation energies of transition metals' compounds (d⁰ and d¹⁰ halides and oxides, metallocenes and two carbonyls), ωB97M-V is off by a mean of 0.22 eV (2.3%), which passes the limit of 5% that was set beforehand, as do its trends. It had no case like this one, so this counts as unchecked.", "On 23 measured adiabatic ionisation energies of transition metals' compounds (small oxides, carbonyls, Cp compounds and three monofluorides), ωB97M-V is off by a mean of 0.22 eV (2.9%), which passes the limit of 5% that was set beforehand, as do its trends. It had no case like this one, so this counts as unchecked.", "On 36 measured adiabatic electron affinities of transition metals' compounds (mostly oxides and carbonyls, with only two halides), ωB97M-V is off by a mean of 0.20 eV (9.8%), which passes the limit of 12% that was set beforehand, as do its trends. It had no case like this one, so this counts as unchecked.", "On 14 measured vertical detachment energies (two thirds of them of metal halides' closed-shell anions), ωB97M-V is off by a mean of 0.13 eV (2.7%), but that is too few to judge. It gave no value for 1 more. Its mean signed error is -2.0%, and its largest is 0.22 eV. Its differences between related molecules are 17% off, and 5 of the 5 that are clearly not zero have the right sign. The other methods' mean errors are PBE0-D3(BJ) 11.1% on 14, r²SCAN-D4 15.0% on 14, B2GP-PLYP-D3(BJ) 5.4% on 14, CCSD(T) 1.2% on 14.", "On 16 measured thresholds of dissociative ionisation (of halomethanes, three hydrides and three carbonyls), ωB97M-V is off by a mean of 0.25 eV (2.1%), which passes the limit of 3% that was set beforehand, as do its trends. It had no case like this one, so this counts as unchecked.", "Vertical affinities and the other thresholds have no check of their own."], "check_of_the_search": "120 of these molecules, of up to 25 atoms, were drawn at random and calculated again from other starts, with twice the search. Of 63 main-group ones, 59 kept their ionisation energies and adiabatic affinity within 0.05 eV (about 0.5% of an ionisation energy), and in 1 a value changed by over 0.2 eV or only one search found the ion. Of 57 with a transition metal, 54 kept their ionisation energies and adiabatic affinity within 0.05 eV (about 0.5% of an ionisation energy), and in none a value changed by over 0.2 eV or only one search found the ion.", "check_in_a_second_code": "Psi4 1.11 repeated ωB97M-V's single points for 56 small molecules drawn at random, from its own first guess and with no search for the electronic state. Of 99 adiabatic ionisation energies and affinities, 88 agree within 0.02 eV (about 0.2% of an ionisation energy, or 1% of an affinity), and 9 differ by over 0.1 eV. In 8 of those Psi4's total energies are the higher, as they would be if it stopped in a higher state. The median difference is 0.3 meV. ", "doubts": ["Some of these results are doubtful; see the notes after them."], "ionisation": {"vertical_ionisation_energy": {"eV": {"ωB97M-V": 7.68, "PBE0-D3(BJ)": 7.76, "r²SCAN-D4": 7.84, "B2GP-PLYP-D3(BJ)": 7.35, "CCSD(T)": 7.44}, "agreement": "They agree on its sign, and span 0.49 eV (6% of ωB97M-V's).", "of_which_eV": {"spin–orbit": 0.0}}, "adiabatic_ionisation_energy": {"eV": {"ωB97M-V": 7.13, "PBE0-D3(BJ)": 7.28, "r²SCAN-D4": 7.49, "B2GP-PLYP-D3(BJ)": 6.83, "CCSD(T)": 6.96}, "agreement": "They agree on its sign, and span 0.66 eV (9% of ωB97M-V's).", "of_which_eV": {"zero-point": 0.0, "spin–orbit": 0.0}}, "the_ion's_relaxation_from_the_neutral's_structure_in_ωB97M-V_eV": -0.55, "the_orbital_that_is_emptied_in_ωB97M-V": {"percent_on": {"Mn 3d": 43, "C 2p": 31, "O 2p": 17, "beyond the free atoms' filled and partly filled shells": 5}, "rms_radius_Å": 1.6, "without_that_electron_it_is_a": "sextet"}}, "attachment": {"vertical_electron_affinity": {"eV": {"ωB97M-V": 1.2, "PBE0-D3(BJ)": 0.98, "r²SCAN-D4": 1.15, "B2GP-PLYP-D3(BJ)": 1.03, "CCSD(T)": 1.12}, "agreement": "They agree on its sign, and span 0.22 eV (18% of ωB97M-V's).", "of_which_eV": {"spin–orbit": 0.0}}, "adiabatic_electron_affinity": {"eV": {"ωB97M-V": 1.09, "PBE0-D3(BJ)": 1.22, "r²SCAN-D4": 1.46, "B2GP-PLYP-D3(BJ)": 1.05, "CCSD(T)": 1.24}, "agreement": "They agree on its sign, and span 0.41 eV (38% of ωB97M-V's).", "of_which_eV": {"zero-point": 0.01, "spin–orbit": 0.0}}, "anion's_vertical_detachment_energy": {"eV": {"ωB97M-V": 1.43, "PBE0-D3(BJ)": 1.53, "r²SCAN-D4": 1.7, "B2GP-PLYP-D3(BJ)": 1.34, "CCSD(T)": 1.48}, "agreement": "They agree on its sign, and span 0.36 eV (25% of ωB97M-V's).", "of_which_eV": {"spin–orbit": 0.0}}, "the_ion's_relaxation_from_the_neutral's_structure_in_ωB97M-V_eV": 0.11, "the_extra_electron's_orbital_in_the_relaxed_anion_in_ωB97M-V": {"percent_on": {"Mn 3d": 38, "C 2p": 34, "O 2p": 21, "beyond the free atoms' filled and partly filled shells": 6}, "rms_radius_Å": 1.6, "without_that_electron_it_is_a": "quintet"}}, "breaking": {"a_threshold_is": "The least energy that an electron has to bring, for two parts at rest in their lowest forms. An ion can appear later than that, since no barrier or rate of breaking is calculated, and attachment happens only at the molecule's resonances, which aren't calculated either. A negative threshold means that the step gives out energy. To break a bond into neutrals or an ion pair, an electron usually has to excite the molecule first, which can take several eV more than the energy given. Only the breaks that are listed were calculated, and another, such as one within a ligand or the loss of H2 or HX, may need less.", "breaks": [{"parts": [{"species": "Mn(CO)", "name": "carbonylmanganese", "spins": {"Mn(CO)": "sextet", "Mn(CO)⁺": "septet", "Mn(CO)⁻": "quintet"}, "in_ωB97M-V_eV": {"adiabatic ionisation energy": 7.12, "adiabatic electron affinity, to Mn(CO)⁻ (rearranged)": 0.16}, "notes": ["Mn(CO) has its CO only loosely held, 4.1 Å from Mn at the nearest, with no true bond.", "Mn(CO)⁻ has 1 new Mn–C contact at a bonding distance (2.06 Å)."]}, {"species": "Cl", "name": "chlorine atom", "spins": {"Cl": "doublet", "Cl⁺": "triplet", "Cl⁻": "singlet"}, "in_ωB97M-V_eV": {"adiabatic ionisation energy": 12.99, "adiabatic electron affinity": 3.59}}], "thresholds": [{"bond dissociation energy at 0 K": "MnCl(CO) → Mn(CO) + Cl", "eV": {"ωB97M-V": 3.92, "PBE0-D3(BJ)": 4.48, "r²SCAN-D4": 5.05, "B2GP-PLYP-D3(BJ)": 3.7, "CCSD(T)": 3.83}, "agreement": "They agree on its sign, and span 1.35 eV (34% of ωB97M-V's).", "of_which_eV": {"zero-point": -0.09, "spin–orbit": -0.04}}, {"dissociative ionisation": "e⁻ + MnCl(CO) → Mn(CO)⁺ + Cl + 2 e⁻", "eV": {"ωB97M-V": 11.04, "PBE0-D3(BJ)": 11.08, "r²SCAN-D4": 11.45, "B2GP-PLYP-D3(BJ)": 10.53, "CCSD(T)": 10.77}, "agreement": "They agree on its sign, and span 0.92 eV (8% of ωB97M-V's).", "of_which_eV": {"zero-point": -0.06, "spin–orbit": -0.04}}, {"dissociative ionisation": "e⁻ + MnCl(CO) → Mn(CO) + Cl⁺ + 2 e⁻", "eV": {"ωB97M-V": 16.91, "PBE0-D3(BJ)": 17.45, "r²SCAN-D4": 18.07, "B2GP-PLYP-D3(BJ)": 16.59, "CCSD(T)": 16.73}, "agreement": "They agree on its sign, and span 1.48 eV (9% of ωB97M-V's).", "of_which_eV": {"zero-point": -0.09, "spin–orbit": -0.01}}, {"dissociative attachment": "e⁻ + MnCl(CO) → Mn(CO)⁻ (rearranged) + Cl", "eV": {"ωB97M-V": 3.77, "PBE0-D3(BJ)": 3.92, "r²SCAN-D4": 4.07, "B2GP-PLYP-D3(BJ)": 3.69, "CCSD(T)": 3.7}, "agreement": "They agree on its sign, and span 0.38 eV (10% of ωB97M-V's).", "of_which_eV": {"zero-point": -0.07, "spin–orbit": -0.04}}, {"dissociative attachment": "e⁻ + MnCl(CO) → Mn(CO) + Cl⁻", "eV": {"ωB97M-V": 0.34, "PBE0-D3(BJ)": 0.96, "r²SCAN-D4": 1.48, "B2GP-PLYP-D3(BJ)": 0.19, "CCSD(T)": 0.31}, "agreement": "They agree on its sign, and span 1.29 eV (379% of ωB97M-V's).", "of_which_eV": {"zero-point": -0.09, "spin–orbit": 0.0}}, {"ion pair": "e⁻ + MnCl(CO) → Mn(CO)⁺ + Cl⁻ + e⁻", "eV": {"ωB97M-V": 7.46, "PBE0-D3(BJ)": 7.56, "r²SCAN-D4": 7.88, "B2GP-PLYP-D3(BJ)": 7.03, "CCSD(T)": 7.24}, "agreement": "They agree on its sign, and span 0.85 eV (11% of ωB97M-V's).", "of_which_eV": {"zero-point": -0.06, "spin–orbit": 0.0}}]}, {"parts": [{"species": "MnCl", "name": "manganese monochloride", "spins": {"MnCl": "septet", "MnCl⁺": "sextet", "MnCl⁻": "sextet"}, "in_ωB97M-V_eV": {"adiabatic ionisation energy": 7.76, "adiabatic electron affinity": 1.54}}, {"species": "CO", "name": "carbon monoxide", "spins": {"CO": "singlet", "CO⁺": "doublet"}, "in_ωB97M-V_eV": {"adiabatic ionisation energy": 14.21}, "notes": ["No form of CO⁻ was found that holds its electron and lies less than 1 eV above CO, in ωB97X-D3(BJ) and without zero-point energy."]}], "thresholds": [{"bond dissociation energy at 0 K": "MnCl(CO) → MnCl + CO", "eV": {"ωB97M-V": 0.6, "PBE0-D3(BJ)": 0.74, "r²SCAN-D4": 0.96, "B2GP-PLYP-D3(BJ)": 0.3, "CCSD(T)": 0.38}, "agreement": "They agree on its sign, and span 0.66 eV (110% of ωB97M-V's).", "of_which_eV": {"zero-point": -0.07, "spin–orbit": 0.0}}, {"dissociative ionisation": "e⁻ + MnCl(CO) → MnCl⁺ + CO + 2 e⁻", "eV": {"ωB97M-V": 8.36, "PBE0-D3(BJ)": 8.61, "r²SCAN-D4": 8.89, "B2GP-PLYP-D3(BJ)": 8.14, "CCSD(T)": 8.27}, "agreement": "They agree on its sign, and span 0.75 eV (9% of ωB97M-V's).", "of_which_eV": {"zero-point": -0.06, "spin–orbit": 0.0}}, {"dissociative ionisation": "e⁻ + MnCl(CO) → MnCl + CO⁺ + 2 e⁻", "eV": {"ωB97M-V": 14.81, "PBE0-D3(BJ)": 14.72, "r²SCAN-D4": 14.79, "B2GP-PLYP-D3(BJ)": 14.32, "CCSD(T)": 14.38}, "agreement": "They agree on its sign, and span 0.49 eV (3% of ωB97M-V's).", "of_which_eV": {"zero-point": -0.06, "spin–orbit": 0.0}}, {"dissociative attachment": "e⁻ + MnCl(CO) → MnCl⁻ + CO", "eV": {"ωB97M-V": -0.95, "PBE0-D3(BJ)": -0.46, "r²SCAN-D4": -0.15, "B2GP-PLYP-D3(BJ)": -1.07, "CCSD(T)": -1.03}, "agreement": "They agree on its sign, and span 0.92 eV (97% of ωB97M-V's).", "of_which_eV": {"zero-point": -0.08, "spin–orbit": 0.0}}, {"ion pair": "e⁻ + MnCl(CO) → MnCl⁻ + CO⁺ + e⁻", "eV": {"ωB97M-V": 13.27, "PBE0-D3(BJ)": 13.51, "r²SCAN-D4": 13.68, "B2GP-PLYP-D3(BJ)": 12.96, "CCSD(T)": 12.97}, "agreement": "They agree on its sign, and span 0.72 eV (5% of ωB97M-V's).", "of_which_eV": {"zero-point": -0.07, "spin–orbit": 0.0}}]}], "notes": ["In ωB97M-V the lowest dissociative ionisation here is e⁻ + MnCl(CO) → MnCl⁺ + CO + 2 e⁻, at 8.36 eV. It's the lowest in the other methods too.", "In ωB97M-V the lowest dissociative attachment here is e⁻ + MnCl(CO) → MnCl⁻ + CO, at -0.95 eV. It's the lowest in the other methods too."]}, "structures": [{"species": "MnCl(CO)", "spin": "quintet", "⟨S²⟩_in_ωB97M-V": 6.36, "spins_relaxed": ["singlet", "triplet", "quintet"], "starts_relaxed": {"by the learned potential": 46, "by DFT": 15}, "in_ωB97X-D3(BJ)": {"parts": [{"part": "Mn", "count": 1, "Hirshfeld_charge_e": 0.41, "Hirshfeld_spin": 4.2}, {"part": "Cl", "count": 1, "distances_Å": {"Mn–Cl": 2.195}, "Hirshfeld_charge_e": -0.32, "Hirshfeld_spin": 0.08}, {"part": "CO", "count": 1, "distances_Å": {"Mn–C": 1.925}, "Hirshfeld_charge_e": -0.09, "Hirshfeld_spin": -0.28}], "angles_degrees": {"C–Mn–Cl": [180]}, "zero_point_energy_eV": 0.231, "harmonic_wavenumbers_cm⁻¹": "56 59 314 345 371 502 2083", "atoms_Å": "Mn 0.000 0.000 0.000; Cl -1.471 -1.498 -0.642; C 1.287 1.311 0.575; O 2.055 2.092 0.919"}}, {"species": "MnCl(CO)⁺", "spin": "sextet", "⟨S²⟩_in_ωB97M-V": 8.76, "spins_relaxed": ["doublet", "quartet", "sextet"], "starts_relaxed": {"by the learned potential": 22, "by DFT": 7}, "in_ωB97X-D3(BJ)": {"parts": [{"part": "Mn", "count": 1, "Hirshfeld_charge_e": 0.8, "Hirshfeld_spin": 4.75}, {"part": "Cl", "count": 1, "distances_Å": {"Mn–Cl": 2.108}, "Hirshfeld_charge_e": -0.12, "Hirshfeld_spin": 0.19}, {"part": "CO", "count": 1, "distances_Å": {"Mn–C": 2.245}, "Hirshfeld_charge_e": 0.32, "Hirshfeld_spin": 0.06}], "angles_degrees": {"C–Mn–Cl": [179]}, "zero_point_energy_eV": 0.23, "harmonic_wavenumbers_cm⁻¹": "40 43 241 258 260 497 2370", "atoms_Å": "Mn 0.000 0.000 0.000; Cl -1.410 -1.442 -0.615; C 1.498 1.528 0.679; O 2.239 2.284 1.019"}}, {"species": "MnCl(CO)⁻", "spin": "quartet", "⟨S²⟩_in_ωB97M-V": 4.58, "spins_relaxed": ["doublet", "quartet", "sextet"], "starts_relaxed": {"by the learned potential": 32, "by DFT": 11}, "in_ωB97X-D3(BJ)": {"parts": [{"part": "Mn", "count": 1, "Hirshfeld_charge_e": 0.03, "Hirshfeld_spin": 3.68}, {"part": "Cl", "count": 1, "distances_Å": {"Mn–Cl": 2.287}, "Hirshfeld_charge_e": -0.45, "Hirshfeld_spin": 0.07}, {"part": "CO", "count": 1, "distances_Å": {"Mn–C": 1.79}, "Hirshfeld_charge_e": -0.58, "Hirshfeld_spin": -0.75}], "angles_degrees": {"C–Mn–Cl": [180]}, "zero_point_energy_eV": 0.223, "harmonic_wavenumbers_cm⁻¹": "76 77 303 400 401 538 1797", "atoms_Å": "Mn 0.000 0.000 0.000; Cl 0.913 1.479 1.487; C -0.709 -1.159 -1.165; O -1.183 -1.938 -1.947"}}], "notes_on_the_results": {"doubts": ["ωB97M-V is 0.43 eV from CCSD(T) for e⁻ + MnCl(CO) → MnCl + CO⁺ + 2 e⁻, so the main value is unsure.", "In the reference determinant of CCSD(T), MnCl(CO) is a mixture of spins (⟨S²⟩ is 6.62, against 6.00 for a pure quintet), which makes CCSD(T) and B2GP-PLYP-D3(BJ) less sure.", "In ωB97M-V, MnCl(CO)⁻ is a mixture of spins (⟨S²⟩ is 4.58, against 3.75 for a pure quartet), and no energy is corrected for that.", "In ωB97M-V, Mn(CO)⁻ is a mixture of spins (⟨S²⟩ is 6.78, against 6.00 for a pure quintet), and no energy is corrected for that.", "In ωB97M-V, MnCl(CO)⁻ at the neutral's structure is a mixture of spins (⟨S²⟩ is 4.55, against 3.75 for a pure quartet), and no energy is corrected for that.", "In the reference determinant of CCSD(T), MnCl(CO) at the anion's structure is a mixture of spins (⟨S²⟩ is 6.58, against 6.00 for a pure quintet), which makes CCSD(T) and B2GP-PLYP-D3(BJ) less sure.", "In ωB97M-V the relaxed MnCl(CO)⁻ is 0.11 eV higher than at the neutral's structure, so it isn't that method's lowest form."]}, "run_times": ["search over shapes, conformers and spins, with the learned potential OrbMol-v2, 2 runs (3 to 4 atoms): 12 to 25 s each on 4 vCPUs (AMD EPYC).", "ωB97X-D3(BJ) relaxations of a neutral species, with its vibrations, and its single points in four functionals and with spin–orbit coupling, and its ions at that structure, its Hartree–Fock orbitals and its dipole in small fields, in PySCF, 5 runs (1 to 4 atoms): 20 to 883 s each on 4 vCPUs (AMD EPYC).", "CCSD(T) in a quadruple-zeta basis, in PySCF, 12 runs (2 to 4 atoms): 37 to 736 s each on 8 vCPUs (AMD EPYC).", "search over the ions' shapes, conformers and spins, with the learned potential OrbMol-v2, 2 runs (3 to 4 atoms): 20 to 26 s each on 4 vCPUs (AMD EPYC).", "ωB97X-D3(BJ) relaxations of a cation, with its vibrations, and its single points in four functionals and with spin–orbit coupling, in PySCF, 5 runs (1 to 4 atoms): 14 to 335 s each on 4 vCPUs (AMD EPYC).", "ωB97X-D3(BJ) relaxations of an anion, with its vibrations, and its single points in four functionals and with spin–orbit coupling, in PySCF, 4 runs (1 to 4 atoms): 13 to 886 s each on 4 vCPUs (AMD EPYC).", "ωB97X-D3(BJ) relaxations of a cation, with a single point in ωB97M-V, in PySCF (3 atoms): 25 s on 4 vCPUs (AMD EPYC).", "ωB97X-D3(BJ) relaxations of an anion, with a single point in ωB97M-V, in PySCF (3 atoms): 34 s on 4 vCPUs (AMD EPYC).", "CCSD(T) in a quadruple-zeta basis, in PySCF, 5 runs (1 to 2 atoms): 6 to 11 s each on 4 vCPUs (AMD EPYC).", "ωB97X-D3(BJ) relaxations of an anion, in PySCF (2 atoms): 14 s on 4 vCPUs (AMD EPYC)."]}